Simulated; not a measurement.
{"material": "amorphous Ge₃₀Te₄₀Se₃₀", "family": "infrared chalcogenide glasses", "design": {"base": "Se", "second": "Te", "second_percent": 40, "third": "Ge", "third_percent": 30, "fourth": null, "fourth_percent": 0}, "nominal_atomic_percent": {"Ge": 30.0, "Se": 30.0, "Te": 40.0}, "method": "One cell of this glass, which learned potentials quenched from the melt and DFT then relaxed. One cell's values scatter about the glass's. The melts were cooled under a load, which was chosen to bring six trial glasses near their measured densities. So fast a quench leaves more disorder than a real glass has, and the composition may really crystallise or unmix. VASP then calculated the cells in r²SCAN+rVV10 at one k-point, without spin. A cell counts as relaxed if no force is over 0.15 eV/Å. A learned potential proposes how the ions follow a strain or a field, and directions in which it slides are pinned. That can leave one cell's modulus a fifth too high. The moduli are Voigt's averages, an upper bound. Neighbours are counted within 0.4 Å of the sum of their covalent radii but not across four-membered rings, and their means are over the atoms. The mean bond length averages each kind of bond's median. The formation energy is from the elements' crystals and molecules, whose runs had their own cutoff and k-meshes, with no correction. The electrons' responses are plain r²SCAN's. The spectrum is of independent electrons on a finer mesh, with the empty bands raised by HSE06's shift. Tauc's line is fitted where α is 100,000 to 400,000 per cm. The index is at 1550 nm, from that spectrum alone. The index leaves out the defects' absorption, below the Tauc gap or under 0.25 eV in r²SCAN. A nearly gapless cell's index can be a fifth from the others'.", "check_against_measurements": {"summary": "Against measurements on chalcogenide films and glasses, this method's mean error, and its root-mean-square error in a change, were: density 3% low and 4% (32 cases, and 1 with no value); Young's modulus 14% low and 20% (32 cases); index 7% high and 11% (18 cases); dielectric constant κ 4% high and 24% (8 cases, and 2 with no value); Tauc gap 22% low and 29% (27 cases). Over amorphous materials of all sorts, they were 1% high and 2% for 50 bond lengths, and 1% high and 13% for 53 coordination numbers. Between like materials the Tauc gap did no better than predicting no change. There were too few cases to judge dielectric constant κ. No formation energy or thermal conductivity was compared.", "properties": {"density": {"bar": "met", "least_change_taken_as_resolved": "10%"}, "Young's modulus": {"bar": "missed, with an error in a change of 20%, against a bar of 13% and 44% for predicting no change", "least_change_taken_as_resolved": "22%"}, "refractive index": {"bar": "missed, with an error in a change of 11%, against a bar of 3.5% and 22% for predicting no change", "least_change_taken_as_resolved": "13%"}, "mean bond length": {"bar": "missed, with an error in a change of 2.7% among films, against a bar of 2% and 22% for predicting no change", "least_change_taken_as_resolved": "4%"}, "mean coordination number": {"bar": "missed, with an error in a change of 13% (15% among films), against a bar of 10% and 69% for predicting no change", "least_change_taken_as_resolved": "17%"}}, "failed": {"Tauc gap, between like materials": "an error in a change of 29%, against a bar of 9% and 24% for predicting no change"}}, "atoms_in_the_cell": {"Ge": 30, "Se": 30, "Te": 40}, "density_g_per_cm3": 4.803, "youngs_modulus_gpa": 15.977, "mean_coordination": 2.64, "mean_bond_length_angstrom": 2.537, "formation_energy_ev_per_atom": -0.05, "bulk_modulus_gpa": 14.386, "shear_modulus_gpa": 6.075, "failures": [], "structure_from_the_learned_potential": {"cubic_cell_side_angstrom": 14.859, "positions_angstrom": {"Ge": [[7.527, 13.39, 11.723], [0.775, 3.114, 11.524], [1.647, 8.574, 14.736], [7.463, 1.991, 12.293], [12.116, 14.19, 14.396], [4.141, 7.434, 4.786], [12.692, 5.701, 4.148], [8.909, 10.267, 3.644], [14.367, 3.317, 1.667], [9.264, 6.839, 2.926], [7.779, 4.133, 0.686], [8.233, 0.185, 8.376], [12.539, 2.681, 13.09], [10.733, 11.491, 12.061], [8.702, 3.291, 3.718], [12.548, 10.027, 9.132], [12.163, 12.072, 2.321], [0.708, 1.651, 8.234], [5.577, 11.062, 3.442], [0.844, 10.149, 8.564], [14.276, 9.447, 2.845], [6.665, 13.432, 5.892], [5.756, 9.547, 12.213], [10.104, 1.086, 5.625], [2.003, 6.149, 12.786], [3.917, 11.329, 10.332], [13.978, 2.647, 4.972], [7.363, 5.629, 12.576], [3.721, 3.223, 4.891], [3.438, 11.996, 13.874]], "Se": [[7.313, 7.992, 13.117], [3.068, 13.005, 11.75], [10.839, 1.286, 13.92], [0.057, 7.332, 13.491], [13.409, 4.322, 14.587], [7.289, 5.385, 2.751], [1.342, 8.201, 2.205], [5.948, 0.015, 12.607], [7.501, 11.999, 2.412], [3.58, 7.272, 14.219], [14.256, 1.275, 12.245], [9.384, 2.151, 7.759], [14.811, 5.022, 3.325], [0.233, 11.372, 4.076], [11.075, 11.469, 4.284], [5.95, 11.177, 5.808], [9.101, 14.795, 10.592], [12.32, 4.462, 6.128], [2.142, 3.81, 13.342], [12.825, 1.927, 2.809], [2.284, 6.081, 10.48], [8.805, 12.193, 13.316], [2.156, 1.796, 10.123], [1.37, 10.872, 14.194], [12.684, 12.711, 12.647], [8.271, 2.026, 1.549], [13.092, 10.351, 0.977], [3.758, 9.052, 11.026], [5.479, 10.836, 14.171], [10.608, 13.342, 1.153]], "Te": [[14.24, 5.122, 10.596], [11.223, 9.007, 12.754], [14.514, 10.045, 10.867], [13.116, 0.995, 8.834], [3.981, 13.845, 0.791], [1.869, 8.637, 5.323], [9.748, 7.91, 10.728], [5.462, 7.571, 7.046], [6.214, 2.288, 5.009], [3.298, 12.242, 2.876], [6.449, 5.051, 6.723], [3.594, 5.276, 3.319], [6.603, 11.325, 10.234], [6.582, 14.77, 3.636], [14.239, 13.632, 2.939], [14.583, 14.617, 0.255], [5.685, 14.626, 8.049], [9.186, 7.687, 5.393], [5.487, 8.539, 2.827], [9.271, 13.405, 6.547], [9.55, 5.23, 13.972], [12.707, 0.305, 6.192], [1.981, 2.551, 1.427], [3.467, 3.838, 7.389], [9.375, 8.868, 1.396], [1.923, 14.837, 6.712], [10.587, 11.71, 9.494], [13.759, 10.971, 7.052], [11.634, 4.099, 11.155], [12.572, 8.277, 4.49], [5.9, 2.826, 10.281], [5.745, 3.983, 13.912], [9.313, 5.118, 6.396], [1.542, 7.708, 7.921], [7.259, 5.196, 10.024], [1.96, 1.382, 4.117], [10.896, 4.866, 2.428], [2.885, 11.702, 8.048], [0.75, 4.095, 7.21], [11.655, 7.602, 8.745]]}}, "structure_relaxed_by_dft": {"cubic_cell_side_angstrom": 14.943, "positions_angstrom": {"Ge": [[7.58, 13.353, 11.766], [0.704, 2.988, 11.608], [1.589, 8.545, 14.881], [7.571, 1.85, 12.393], [12.165, 14.039, 14.65], [4.342, 7.527, 4.869], [13.07, 5.77, 4.162], [8.864, 10.308, 3.477], [14.358, 3.231, 1.565], [9.305, 7.093, 3.037], [8.088, 4.109, 0.741], [8.252, 0.239, 8.453], [12.573, 2.354, 13.12], [10.768, 11.449, 12.226], [9.134, 3.503, 3.79], [12.72, 10.196, 9.214], [12.092, 12.012, 2.558], [0.322, 1.869, 8.273], [5.59, 11.1, 3.489], [0.824, 11.032, 8.391], [14.479, 9.534, 3.071], [6.652, 13.492, 5.949], [5.791, 9.504, 12.241], [9.873, 1.142, 5.571], [1.87, 6.164, 12.871], [3.949, 11.275, 10.042], [13.96, 2.457, 4.968], [7.323, 5.569, 12.707], [3.893, 3.214, 4.785], [3.467, 11.886, 13.882]], "Se": [[7.413, 7.961, 13.106], [3.105, 12.818, 11.754], [10.863, 0.866, 13.774], [14.882, 7.256, 13.74], [13.245, 4.111, 14.571], [7.508, 5.403, 2.757], [1.446, 8.327, 2.311], [5.992, 14.815, 12.668], [7.466, 12.086, 2.426], [3.499, 7.248, 14.268], [14.442, 1.07, 12.461], [9.251, 2.254, 7.774], [0.018, 5.096, 2.901], [0.344, 11.573, 4.14], [10.935, 11.321, 4.434], [5.949, 11.233, 5.869], [9.137, 14.821, 10.645], [12.623, 4.39, 6.013], [2.186, 3.801, 13.297], [12.83, 1.879, 2.768], [1.889, 6.176, 10.523], [8.905, 12.334, 13.459], [1.929, 1.688, 10.043], [1.364, 10.813, 14.259], [12.781, 12.343, 13.139], [8.848, 2.135, 1.684], [13.143, 10.299, 1.266], [3.971, 8.935, 10.896], [5.441, 10.644, 14.285], [10.626, 13.386, 1.387]], "Te": [[14.355, 5.092, 10.695], [11.327, 8.965, 12.748], [14.802, 10.516, 10.761], [12.621, 1.757, 8.736], [3.866, 13.807, 0.693], [2.503, 9.345, 5.331], [9.981, 7.793, 10.677], [5.313, 7.372, 7.278], [6.428, 2.365, 4.901], [3.312, 12.215, 2.822], [6.596, 4.989, 6.879], [3.602, 5.443, 3.466], [6.737, 11.267, 10.36], [6.563, 14.827, 3.69], [14.108, 13.716, 3.187], [14.652, 14.425, 0.458], [5.731, 14.661, 8.14], [8.921, 8.133, 5.412], [5.621, 8.571, 2.855], [9.243, 13.531, 6.64], [9.621, 5.33, 13.977], [12.443, 0.412, 6.099], [1.972, 2.585, 1.173], [3.563, 3.319, 7.348], [9.4, 8.953, 1.285], [1.106, 14.903, 6.612], [10.731, 11.802, 9.673], [13.575, 11.306, 7.015], [11.684, 3.576, 11.04], [13.359, 8.189, 5.045], [5.84, 2.66, 10.517], [5.942, 3.791, 14.222], [9.33, 5.595, 6.567], [1.855, 8.672, 7.931], [7.019, 5.137, 10.164], [2.336, 1.407, 3.665], [11.12, 5.317, 2.488], [2.548, 13.027, 8.084], [0.993, 4.186, 7.117], [12.078, 7.676, 8.863]]}}, "run_times": ["melt and quench on a learned NEP in LAMMPS, and an anneal on PET-MAD-S 1.6, 6 runs (100 atoms): 1,222 to 1,265 s each on 4 vCPUs (AMD EPYC).", "r²SCAN+rVV10 relaxation in VASP, 6 runs (100 atoms): 948 to 2,536 s each on 16 vCPUs (AMD EPYC, Intel Xeon).", "r²SCAN response to a field in VASP, 4 runs (100 atoms): 1,369 to 3,561 s each on 16 vCPUs (AMD EPYC, Intel Xeon).", "r²SCAN+rVV10 force constants in VASP, 4 runs (100 atoms): 706 to 1,015 s each on 16 vCPUs (AMD EPYC, Intel Xeon).", "r²SCAN+rVV10 elastic constants in VASP, 6 runs (100 atoms): 1,085 to 1,505 s each on 16 vCPUs (AMD EPYC, Intel Xeon).", "HSE06 levels in VASP, 4 runs (100 atoms): 169 to 285 s each on 16 vCPUs (AMD EPYC, Intel Xeon).", "r²SCAN optical spectrum in VASP, 4 runs (100 atoms): 532 to 1,092 s each on 16 vCPUs (AMD EPYC, Intel Xeon)."]}